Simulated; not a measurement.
{"formula": "HfNbSnC", "space_group": "P6_3mc", "property": "electric field gradients and quadrupole couplings", "method": {"name": "r²SCAN", "program": "dft", "known_error": "In our tests on 74 crystals, 83 quadrupole couplings of various elements lay typically 10% from the measured ones, and within 25% four times in five, though small ones can be far off."}, "notes": ["The gradients are for atoms at rest. Vzz is the tensor's principal value of largest size. A coupling is the size of eQVzz/h, for the isotope's tabulated quadrupole moment Q (Stone, IAEA, INDC(NDS)-0833, 2021).", "Spin–orbit coupling is left out, which can move the gradients at and beside Hf and Sn. In our tests it moved some heavy elements' by next to nothing, and Bi's in Bi₂Se₃ by over half.", "The remaining notes are on the crystal's structure and ground state.", "r²SCAN puts grey tin, the reference for Sn, about 0.1 eV per atom too far below white tin, the metal (against the real difference in Mehl et al., arXiv:2010.07168). So a metal's formation energy can be about 0.1 eV too high for each Sn atom, as our fit to measured intermetallics also finds, with a wide scatter. That changes its energy above the hull only where elemental Sn is a competing phase."], "caution": "Some of these results are doubtful; see the notes after them.", "values": {"sites": {"Hf": {"Vzz_1e21_V_per_m2": 10.9, "asymmetry": 0.0, "isotope": "177Hf", "quadrupole_coupling_size_MHz": 885, "highest_NQR_line_MHz": 190}, "Nb": {"Vzz_1e21_V_per_m2": 0.98, "asymmetry": 0.0, "Vzz_axis": "along c", "isotope": "93Nb", "quadrupole_coupling_size_MHz": 7.6, "highest_NQR_line_MHz": 1.27}, "Sn": {"Vzz_1e21_V_per_m2": -26.4, "asymmetry": 0.0}, "C": {"Vzz_1e21_V_per_m2": 0.05, "asymmetry": 0.0}}}, "structure": {"cell": {"a": 3.262, "c": 14.294}, "sites": [["Hf", "2b", "1/3", "2/3", 0], ["Nb", "2b", "1/3", "2/3", 0.3295], ["Sn", "2b", "1/3", "2/3", 0.6687], ["C", "2a", 0, 0, 0.4136]], "relaxed_in": "r²SCAN", "starting_structure": "a calculated one from the Open Quantum Materials Database"}, "ground_state": {"method": "r²SCAN", "program": "dft", "energy_above_hull_meV_per_atom": 18, "magnetic_order": "none"}, "notes_on_the_results": {"notes": ["By Löwdin's projections, Nb's d orbitals hold 4.18 electrons, and dxy + dx²−y² − (dxz + dyz)/2 − dz² is −0.09, with z along the axis of Vzz. These counts move charge from anions to cations, so they compare only between sites with like neighbours, and to about 0.03 electron. A positive imbalance makes Vzz more positive, but uneven p orbitals, which aren't counted, often outweigh it.", "At Hf, Sn and C, a coarser mesh of k-points may change the gradient by up to a quarter, or by 0.04 × 10²¹ V/m² where it is small."]}, "run_times": {"this_property": ["r²SCAN single point with electric field gradients (8 atoms, 3,750 k-points): 14 s on 16 vCPUs (AMD EPYC).", "r²SCAN single point with electric field gradients (8 atoms, 1,815 k-points): 65 s on 4 vCPUs (Intel Xeon).", "r²SCAN single point (8 atoms, 900 k-points): 52 s on 4 vCPUs (Intel Xeon).", "Together these used 12 vCPU-minutes."]}}